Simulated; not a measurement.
{"formula": "CaAg2(SeO3)2", "space_group": "C2/m", "property": "orbital make-up of the electronic states", "method": {"name": "r²SCAN, with Löwdin's projections of the states", "program": "our DFT code", "known_error": "In our tests on 61 crystals, our DFT code and VASP agreed within 0.05 eV on a centre and 1 point on a share nine times in ten, but another choice of orbitals often changes a share by 10 to 60% of itself, and typically moves a centre by 0.1 eV, or by 0.3 for an early metal's d and 0.7 for a metal's p."}, "notes": ["Our DFT code projects the states on free atoms' orbitals, made orthogonal by Löwdin's method, and our own script averages over energy, so counts and shares are approximate.", "A shell's centre is the mean energy of the middle 80% of its filled states, over all its element's atoms, and its marks are the means around their 10% and 90% points. Its count includes its share of the bonds, so a formally empty shell has one too.", "What a shell has below the lowest energy that is counted, as in the 2s bands of N, O and F, is left out, so its count can be short.", "Energies are from the valence-band top, and states are counted down to −12 eV. A shell may have gaps between its marks, so its centre is a mean and needn't be a level. Weight in a distant band can pull a mark far out, and the centre too.", "The shares of the highest filled and the lowest empty state are means over any states that are degenerate with them. Those within 0.3 eV can differ, since a flatter band nearby can outweigh that state.", "The empty d shell of Ca is projected on for the shares, and not for the counts.", "The d shell of Ca is wide enough to take in part of the neighbours' states, so its weight in the filled states can be too high.", "These states are calculated without spin–orbit coupling, which would split Se 4p.", "The remaining notes are on the crystal's structure and ground state.", "r²SCAN puts Cu's and Ag's filled d levels too high, so such a compound's gap is typically 0.8 to 1.5 eV too narrow, and can close."], "caution": "Some of these results are doubtful; see the notes after them.", "values": {"filled_shells": {"Ag 4d": {"electrons_per_atom": 9.9, "centre_eV": -1.75, "lower_mark_eV": -3.2, "upper_mark_eV": -0.6}, "Se 4p": {"electrons_per_atom": 2.2, "centre_eV": -5.24, "lower_mark_eV": -6.7, "upper_mark_eV": -1.4}, "O 2p": {"electrons_per_atom": 5.0, "centre_eV": -3.04, "lower_mark_eV": -6.2, "upper_mark_eV": -0.7}}, "shares_within_0.3_eV_of_the_valence_band_top_percent": {"O 2p": 56, "Ag 4d": 25, "Se 4p": 9, "Ca 3d": 1, "the rest": 10}, "shares_within_0.3_eV_of_the_conduction_band_bottom_percent": {"Se 4p": 17, "O 2p": 12, "Ag 4d": 1, "Ca 3d": 1, "the rest": 69}, "shares_of_the_highest_filled_state_percent": {"O 2p": 59, "Ag 4d": 20, "Se 4p": 9, "the rest": 13}, "shares_of_the_lowest_empty_state_percent": {"Se 4p": 19, "O 2p": 6, "Ca 3d": 1, "Ag 4d": 1, "the rest": 73}}, "structure": {"cell": {"a": 8.787, "b": 5.734, "c": 7.022, "beta": 116.57}, "sites": [["Ag", "4i", 0.1767, 0, 0.6019], ["Ca", "2a", 0, 0, 0], ["Se", "4i", 0.4219, 0, 0.2535], ["O", "4i", 0.2744, 0, 0.9989], ["O", "8j", 0.0565, 0.2702, 0.2784]], "relaxed_in": "r²SCAN", "starting_structure": "a calculated one from the Alexandria database"}, "ground_state": {"method": "r²SCAN", "program": "our DFT code", "energy_above_hull_meV_per_atom": 78, "magnetic_order": "none"}, "notes_on_the_results": {"notes": ["The rest of the states lies in shells that aren't named, such as most elements' outer s, or in no orbital, as between the atoms. At the conduction-band bottom it is so large that the named shells are a poor description. Most metals' empty p shells aren't projected on, so their neighbours' counts and shares take in part of that weight."]}, "run_times": {"this_property": ["Our DFT code, r²SCAN single point with density of states, 2 runs (11 atoms, 6×6×6 k-mesh, 13×13×13 k-mesh for the density of states): 29 to 31 s each on 16 vCPUs (AMD EPYC).", "Of these, the runs added for the analysis of the shells (methods run: r²SCAN) used 7.7 vCPU-minutes.", "Of these, the runs added for the analysis of the band edges (methods run: r²SCAN) used 8.3 vCPU-minutes.", "A calculation may also rest on runs that weren't added for it."]}}